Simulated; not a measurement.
{"formula": "NaLaPo2", "space_group": "R-3m", "property": "spin–orbit splittings at the band edges", "method": {"name": "r²SCAN with spin–orbit coupling", "program": "dft", "known_error": "In our tests on 11 semiconductors with no atom heavier than tellurium, r²SCAN's split-off energies were typically 5% under the measured ones (in Carrier and Wei, arXiv:cond-mat/0403409), while its gaps are usually too narrow, and its spin splittings have had only one test against measurement (Sakano et al., arXiv:1205.3005)."}, "notes": ["The bands, and so the gap, were made self-consistent with spin–orbit coupling, with no atom moved.", "The crystal has an inversion, which with time reversal keeps every level twofold, so no band's spins are split.", "Coordinates of k are in the reciprocal axes of the conventional cell.", "The remaining notes are on the crystal's structure and ground state.", "Nearly all the compounds of Po from which the hull is built are copies of like elements' compounds, so a missing competing phase is likelier than usual.", "Without spin–orbit coupling, the gap in r²SCAN+rVV10 of a compound of Pb, Bi or Po can be far wider than the real one, as it is in PbTe and Bi₂Te₃.", "With spin–orbit coupling a gap in r²SCAN+rVV10 is usually too narrow, so it needn't be nearer the real one than the gap without."], "values": {"r²SCAN_gap_without_the_coupling_eV": 1.57, "r²SCAN_gap_with_the_coupling_eV": 0.94, "valence_top_at": "Γ", "conduction_bottom_at": "zone-boundary point k = (0, 0.5, 1)", "valence_spin_splitting_meV": 0, "valence_spin_splitting_coefficient_α_eV_Å": 0, "conduction_spin_splitting_meV": 0, "conduction_spin_splitting_coefficient_α_eV_Å": 0}, "structure": {"cell": {"a": 4.707, "c": 22.719}, "sites": [["Na", "3a", 0, 0, 0], ["La", "3b", 0, 0, 0.5], ["Po", "6c", 0, 0, 0.2494]], "relaxed_in": "r²SCAN+rVV10", "starting_structure": "a guess, made by putting other elements into another crystal's structure, with its cell estimated from like compounds, by learned potentials and a fit to DFT's volumes"}, "ground_state": {"method": "r²SCAN+rVV10", "program": "dft", "energy_above_hull_meV_per_atom": 0, "magnetic_order": "none"}, "notes_on_the_results": {"notes": ["Without the coupling, neither edge is a threefold level that lies clear of the other bands, so no split-off energy is given."]}, "run_times": {"this_property": ["r²SCAN single point, 2 runs (4 atoms): 2 s (64 k-points) and 4 s (256 k-points) on 4 vCPUs (AMD EPYC).", "r²SCAN single point with band energies, 4 runs (4 atoms, 64 k-points): from 3 s (bands at 19 k-points) to 4 s (bands at 57 k-points) on 4 vCPUs (AMD EPYC), summing to 15 s.", "r²SCAN+SOC single point with band energies (4 atoms, 64 k-points, with a search for the band edges over many further k-points): 16 s on 16 vCPUs (AMD EPYC).", "Together these used 5.7 vCPU-minutes."]}}